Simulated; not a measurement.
{"formula": "CaBiO3", "space_group": "P2_1/c", "property": "electronic permittivity and Born charges", "method": {"name": "HSE06 perturbation theory, with the ions held, on the structure from r²SCAN", "program": "dft", "known_error": "In our tests of HSE06 on 19 crystals without moments, the electronic permittivity was typically 2% from the measured one, and at worst 35% too low."}, "notes": ["Those differ slightly, which adds to the error of any difference between the runs, and can by itself fail a check.", "The indices and the reflectance, at normal incidence, hold well below the gap and above the vibrations, and the polarisability is by Clausius and Mossotti's relation. A single permittivity is a mean over directions, and the single index and the reflectance follow from the mean electronic permittivity. The principal indices are listed lowest first, and the birefringence is their spread.", "Tensors have x along a and y in the plane of a and b, and a Born tensor is that of the atom at its site's listed position, with a row for each direction of the field. An element's sites are numbered in the structure's order.", "The values leave out spin–orbit coupling.", "The remaining notes are on the crystal's structure and ground state.", "With spin–orbit coupling a gap in r²SCAN is usually too narrow, so it needn't be nearer the real one than the gap without."], "caution": "Some of these results are doubtful; see the notes after them.", "structure": {"cell": {"a": 5.744, "b": 6.015, "c": 10.08, "beta": 124.4}, "sites": [["Ca", "4e", 0.2279, 0.0565, 0.7443], ["Bi", "2a", 0, 0, 0], ["Bi", "2d", 0.5, 0, 0.5], ["O", "4e", 0.1396, 0.1805, 0.4396], ["O", "4e", 0.2457, 0.7087, 0.4212], ["O", "4e", 0.397, 0.0693, 0.265]], "relaxed_in": "r²SCAN", "starting_structure": "a calculated one from the Materials Project"}, "values": {"electronic_permittivity": 5.63, "refractive_index": 2.37, "principal_refractive_indices": [2.321, 2.369, 2.428], "birefringence": 0.107, "reflectance_below_the_gap": 0.166, "electronic_polarisability_Å3_per_formula_unit": 10.4, "electronic_permittivity_tensor": [[5.61, 0, -0.01], [0, 5.9, 0], [-0.01, 0, 5.39]], "born_charges_e": [{"site": "Ca", "mean": 2.43, "tensor": [[2.47, 0.1, 0.05], [0.3, 2.51, -0.07], [-0.03, -0.02, 2.33]]}, {"site": "Bi1", "mean": 4.99, "tensor": [[4.89, 0.47, -0.64], [-0.28, 5.3, 0.43], [0.56, 0.55, 4.79]]}, {"site": "Bi2", "mean": 5.51, "tensor": [[5.52, 0.67, 1.16], [-0.78, 5.64, 0.05], [-0.93, -0.57, 5.38]]}, {"site": "O1", "mean": -2.55, "tensor": [[-2.96, 1.13, -0.22], [1.26, -2.99, -0.06], [0.03, 0.01, -1.71]]}, {"site": "O2", "mean": -2.61, "tensor": [[-2.73, -1.1, -0.17], [-1.1, -3.28, -0.19], [0.07, -0.29, -1.81]]}, {"site": "O3", "mean": -2.53, "tensor": [[-1.99, 0.03, 0.07], [0.26, -1.71, 0.03], [0.12, 0.08, -3.9]]}]}, "ground_state": {"method": "r²SCAN", "program": "dft", "energy_above_hull_meV_per_atom": 20, "magnetic_order": "none"}, "notes_on_the_results": {"notes": ["The field's k-mesh was a little too coarse. So HSE06's response is corrected by two thirds of the change that r²SCAN shows from that mesh to a converged one, since HSE06's electronic permittivity changed by about that share in our tests. Uncorrected, the mean electronic permittivity is 5.49.", "Where the gap without exact exchange is narrow or closed, as it is here, HSE06's electronic permittivity can be far off. In our test on PbS, as HSE06 relaxed it, it was 24% too low.", "The structure's stability wasn't tested in HSE06. In r²SCAN a vibration at Γ is imaginary, at 44i cm⁻¹.", "The remaining notes are on the crystal's structure and ground state.", "The crystal lies 20 meV per atom above another structure of this formula, one from OQMD in space group R3.", "At its size, the gap in r²SCAN is typically 20 to 40% too narrow, by our tests, and can be under half the real one."]}, "run_times": {"this_property": ["HSE06 single point (20 atoms, 18 k-points): 22 s on 16 vCPUs (AMD EPYC).", "HSE06 DFPT permittivity and Born charges with their ground state (20 atoms, 18 k-points): 15 min on 16 vCPUs (AMD EPYC).", "r²SCAN DFPT permittivity and Born charges with their ground state (20 atoms, 18 k-points): 63 s on 16 vCPUs (AMD EPYC).", "r²SCAN DFPT permittivity and Born charges with their ground state (20 atoms, 60 k-points, further k-points of its own for the field's response): 49 s on 16 vCPUs (AMD EPYC).", "Together these used 4.7 vCPU-hours."]}}